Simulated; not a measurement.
{"formula": "SrCaYRuO6", "space_group": "Pc", "property": "effective masses", "method": {"name": "r²SCAN without spin–orbit coupling or phonons, as the bare bands' conductivity masses, averaged over each edge's carriers at 300 K", "program": "The DFT code and BoltzTraP2 26.3.1", "known_error": "We have no test on magnets or on bands as narrow as its electrons' and holes', whose masses depend strongly on the functional, and whose real carriers often hop as small polarons."}, "notes": ["A carrier's mass is the harmonic mean over directions.", "The distance to the next band is the least at one k-point, among the states within 0.1 eV of the edge.", "The moments are held in their order, which a real crystal may have lost at 300 K. Another order, even of nearly the same energy, can halve or double a heavy mass.", "The remaining notes are on the crystal's structure and ground state.", "r²SCAN can choose the wrong magnetic order, or give one to a crystal that really has none."], "caution": "Some of these results are doubtful; see the notes after them.", "structure": {"cell": {"a": 5.656, "b": 5.798, "c": 9.804, "beta": 124.66}, "sites": [["Sr", "2a", 0, 0.21, 0], ["Ca", "2a", 0.4732, 0.3051, 0.5002], ["Y", "2a", 0.7402, 0.2457, 0.2508], ["Ru", "2a", 0.2392, 0.251, 0.7491], ["O", "2a", 0.014, 0.4519, 0.7938], ["O", "2a", 0.1139, 0.031, 0.3035], ["O", "2a", 0.3864, 0.4794, 0.1994], ["O", "2a", 0.4707, 0.0652, 0.6989], ["O", "2a", 0.5531, 0.2866, 0.9822], ["O", "2a", 0.9033, 0.2246, 0.5179]], "relaxed_in": "r²SCAN", "starting_structure": "a calculated one from the Materials Project"}, "values": {"electron_mass_mₑ": 5.8, "electron_masses_by_direction_mₑ": {"along a": 4.0, "along b": 4.1, "normal to the ab plane": 40}, "electron_density_of_states_mass_mₑ": 10, "effective_density_of_conduction_states_at_300_K_per_cm3": 8.5e+20, "distance_to_the_next_conduction_band_of_its_spin_eV": 0.0, "hole_mass_mₑ": 16, "hole_masses_by_direction_mₑ": {"at 11° from the normal to the ab plane": 11, "at 11° from a": 19, "along b": 22}, "hole_density_of_states_mass_mₑ": 15, "effective_density_of_valence_states_at_300_K_per_cm3": 1.4e+21, "distance_to_the_next_valence_band_of_its_spin_eV": 0.0}, "ground_state": {"method": "r²SCAN", "program": "dft", "energy_above_hull_meV_per_atom": 17, "magnetic_order": "antiferromagnetic"}, "notes_on_the_results": {"notes": ["The gap of these bands, 1.51 eV, is well under HSE06's, 2.81, so their edges may be other states than the real ones, or have other shapes.", "The magnetic cell is twice as large as the crystal's primitive cell. That folds the bands, so the next band can be the same one, brought from another wavevector.", "The remaining notes are on the crystal's structure and ground state.", "In rougher runs, whose k-points may differ, another magnetic order has nearly the lowest one's energy, and a gap in r²SCAN that is about 0.3 eV narrower.", "Without a U, the gap in r²SCAN of a compound with moments on an open d shell can be several times too narrow.", "The ground state leaves out spin–orbit coupling, which is strong on Ru, and can change or remove the moments, and with them the order and any gap."]}, "run_times": {"this_property": ["r²SCAN single point with band energies, 8 runs (40 atoms, 75 k-points, spin-polarised): from 47 s (bands at 2 k-points) to 5.5 min (bands at 160 k-points) on 16 vCPUs (AMD EPYC), summing to 30 min.", "BoltzTraP2, band interpolation and Boltzmann transport (40 atoms, 24 bands, 335 irreducible k-points): 8 s on 4 vCPUs (Intel Xeon).", "Together these used 8.0 vCPU-hours."]}}